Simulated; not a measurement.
{"formula": "Ca2Ru2C3", "space_group": "P2_1/c", "property": "relaxed structure and formation energy", "method": {"name": "r²SCAN", "program": "dft", "known_error": "On alloys and other crystals with few anions or none in our tests, it missed measured formation enthalpies by 0.05 eV per atom and volumes by 1.5% on average. Its competing phases and elements may have used any of our builds. Put on one zero, their energies agreed within 0.13 meV per atom in nine of ten, but about one magnetic run in fifty ended in another state."}, "notes": ["The hull is built from a list of measured and predicted phases of these elements, in the same method. Most of those were relaxed by a learned potential and then loosely by DFT, which in a few left the potential's cell as it was.", "In our tests the cohesive energies of 22 transition metals missed by 0.4 eV per atom on average, and a compound carries its elements' errors in proportion.", "The states at the Fermi level are averaged over about 0.1 eV.", "A label such as C1 counts that element's sites, in the structure's order.", "Our list of phases has no other structure of this formula, so none was compared."], "structure": {"cell": {"a": 5.801, "b": 5.902, "c": 6.724, "beta": 119.57}, "sites": [["Ca", "4e", 0.1836, 0.112, 0.4212], ["Ru", "4e", 0.335, 0.5962, 0.5651], ["C", "2a", 0, 0, 0], ["C", "4e", 0.3876, 0.6685, 0.2968]], "relaxed_in": "r²SCAN", "before_relaxation": {"source": "a calculated one from the Alexandria database", "space_group": "P2_1/c", "cell": {"a": 5.838, "b": 5.956, "c": 6.754, "beta": 119.65}, "sites": [["Ca", "4e", 0.1836, 0.1143, 0.421], ["Ru", "4e", 0.3357, 0.5976, 0.565], ["C", "2a", 0, 0, 0], ["C", "4e", 0.3881, 0.6669, 0.2955]]}}, "values": {"formation_energy_eV_per_atom": -0.095, "energy_above_hull_meV_per_atom": 105, "cohesive_energy_eV_per_atom": 5.75, "band_gap_eV": 0.0, "states_at_fermi_level_per_eV_per_atom": 0.31, "unenhanced_sommerfeld_coefficient_mJ_per_K2_per_mol_of_atoms": 0.73, "density_g_per_cm3": 5.28, "volume_Å3_per_atom": 14.3, "magnetic_order": "none", "dimensions_of_bonding": 3, "is_polar": false, "nearest_neighbours_Å": {"Ru–C": 1.86, "Ca–C": 2.57}, "neighbours": {"Ca": "6 C at 2.57 to 3.15 Å, 1 Ru at 3.01 Å and 1 Ca at 3.10 Å [1 more C at 3.47 Å]", "Ru": "4 C at 1.86 to 2.10 Å and 1 Ru at 2.72 Å [RuC₄ tetrahedron, uneven bonds, angles 98 to 121°]", "C1": "2 Ru at 1.86 Å (180° apart) and 4 Ca (2 at 2.57 and 2 at 2.69 Å)", "C2": "3 Ru (1 at 1.99, 1 at 2.02 and 1 at 2.10 Å) and 4 Ca at 2.61 to 3.15 Å"}, "lowest_mixture_of_other_formulas": [{"formula": "Ca2C3", "space_group": "C2/m", "share_of_atoms": 0.714, "formation_energy_eV_per_atom": -0.28, "structure_is_from": "our own calculations"}, {"formula": "Ru", "share_of_atoms": 0.286}], "energy_above_that_mixture_meV_per_atom": 105}, "notes_on_the_results": {"notes": ["DFT reaches this structure both by itself and after a learned potential has taken the relaxation's first steps. No distortion of lower symmetry was looked for, except any that an order of spins or orbitals brings, so the crystal may be unstable against one.", "Through its 6 C, Ca shares edges with 4 Ca and 6 Ru, and corners with 10 Ca (Ca–C–Ca 91 to 180°) and 4 Ru. Through its 4 C, Ru shares edges with 6 Ca and 1 Ru, and corners with 4 Ca and 5 Ru (Ru–C–Ru 131 to 180°).", "The formation energy is relative to fcc Ca, hcp Ru and graphite.", "No moments survive from a start with parallel spins."]}, "run_times": {"relaxation_and_ground_state": ["The learned potential PET-MAD, first guess at the structure, which DFT may not use (14 atoms): 13 s on 4 vCPUs (Intel Xeon).", "r²SCAN single point, 3 runs (14 atoms): from 10 s (48 k-points, spin-polarised) to 11 s (162 k-points, light settings) on 4 vCPUs (AMD EPYC), summing to 32 s.", "r²SCAN single point, 2 runs (14 atoms): 11 s (490 k-points) and 11 s (162 k-points, spin-polarised, light settings) on 16 vCPUs (AMD EPYC).", "r²SCAN relaxation, 2 runs (14 atoms): 8 s (72 k-points, 5 steps) and 17 s (180 k-points, 8 steps) on 16 vCPUs (AMD EPYC).", "r²SCAN single point with band energies (14 atoms, 252 k-points, bands at 334 k-points): 13 s on 16 vCPUs (AMD EPYC).", "Together these used 19 vCPU-minutes."]}}